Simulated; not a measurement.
{"formula": "Ti4CoZn", "space_group": "P4/mmm", "property": "optical response and colour of a metal", "method": {"name": "r²SCAN", "program": "dft", "known_error": "In our tests on 21 metals, its reflectance near 633 nm missed the measured one by 4 percentage points in the median, but by 19 to 28 in copper, TiN and AuAl₂, and in an earlier test by 38 in VN."}, "notes": ["The spectrum is that of independent particles, without local fields or spin–orbit coupling. The free electrons' damping isn't calculated, but taken as 0.1 eV. The transitions between bands are smeared by 0.1 eV, and their lifetimes, which would smooth peaks and dips, are left out.", "A reflectance is a flat surface's at normal incidence, and the colour is that of its mirror reflection in daylight. They and ε are means over polarisations. The film is free-standing and has that mean ε, and the sunlight is AM1.5G. The sphere is far smaller than the wavelength, and a value for a range is a mean over photon energy. The dip is the lowest clear local minimum from 390 to 750 nm, and its place is only rough.", "These are the figures of the magnetic order that is given, and can change much with that order. The plasma energy and colour can be far off if the moments are false.", "The lowest plasmon is taken as the first energy at which ε₁ rises through zero with an ε₂ under 2, or under 5 if that zero is sharp. The strongest peak of energy loss can lie far higher. Over 8 eV ε₁ often grazes zero, so the plasmon can be many eV wide, and another zero could have counted. Its energy hasn't been tested against measurement.", "The remaining notes are on the crystal's structure and ground state.", "r²SCAN can give a metal moments that are too large, or that the real one lacks, and can choose the wrong order."], "caution": "The crystal's structure or ground state is in some doubt; see the notes after the results.", "values": {"unscreened_plasma_energy_of_free_electrons_eV": 3.19, "least_unscreened_plasma_energy_over_polarisations_eV": 1.65, "polarisation_of_plasmon_and_onset": "across c", "lowest_plasmon_eV": 16.2, "interband_onset_eV": null, "reflectance_percent": {"450 nm": 52, "550 nm": 58, "633 nm": 59, "650 nm": 59}, "permittivity_at_633_nm": {"ε1": 1.5, "ε2": 30}, "dip_in_reflectance": {"wavelength_nm": 390, "reflectance_percent": 47}, "interband_ε2": {"0.5 eV": 49, "0.75 eV": 38, "1 eV": 37, "1.25 eV": 32, "1.5 eV": 27, "2 eV": 29, "3 eV": 15, "5 eV": 7.2}, "colour_CIELAB": {"L*": 81, "a*": -1, "b*": 5, "C*": 6}, "sunlight_absorbed_by_an_opaque_piece_percent": 42, "daylight_through_a_10_nm_film_percent": 18, "width_of_hyperbolic_range_eV": 0.0, "absorption_of_a_small_sphere_in_water_um2_per_um3": {"400 to 700 nm": 13, "700 to 1350 nm": 4.1}, "mean_interband_ε2_from_800_to_2500_nm": 36}, "structure": {"cell": {"a": 2.988, "c": 10.241}, "sites": [["Ti", "2g", 0, 0, 0.3272], ["Ti", "2h", 0.5, 0.5, 0.1467], ["Co", "1a", 0, 0, 0], ["Zn", "1d", 0.5, 0.5, 0.5]], "relaxed_in": "r²SCAN", "starting_structure": "a calculated one from the Open Quantum Materials Database"}, "ground_state": {"method": "r²SCAN", "program": "dft", "energy_above_hull_meV_per_atom": 0, "magnetic_order": "antiferromagnetic", "kind_of_order_is_decided_in_this_method": false}, "notes_on_the_results": {"notes": ["The free electrons' plasma energy is 3.19 eV (3.7 across c and 1.6 along c). The plasmon is given for light polarised across c, where the crystal conducts best. That polarisation's ε₁ first rises through zero at 0.71 eV, but with an ε₂ of 41 that is too damped to count as a plasmon. The lowest zero that is sharp, or has little loss, is the plasmon at 16.20 eV.", "Up to 8 eV, the mean ε₂ of the transitions between bands has a local peak of 18 at 3.6 eV. For light polarised across c, the ε₂ of the transitions between bands is already over 1 at 0.3 eV, the lowest energy that is looked at, so no onset is given. A clear window, in which it stays under 1 just above the plasmon, is looked for only where the plasmon lies under 5 eV.", "At 633 nm, by axis, ε is 2.6 + 34i across c and −0.53 + 22i along c. Depending on the polarisation, it reflects 61% across c and 55% along c, a contrast of 5 points by the unrounded values.", "The absorption of a small sphere of it in water has no strong, clear peak between 0.5 and 5 eV, but rises to 73 μm² per μm³ by 5 eV. The sphere's plasmon needs ε₁ near −3.5 and a small ε₂.", "From 2.39 eV to 3.05 eV, ε₁ is negative for one polarisation and positive for another, and that is the widest of several such stretches. But to count as hyperbolic it has to be larger in size than ε₂ in both, and no such range is 0.05 eV wide. Within that stretch it comes nearest at 2.82 eV, where ε is −2.2 + 15i across c and 2.2 + 15i along c.", "The remaining notes are on the crystal's structure and ground state.", "The magnetic order is undecided, since the lowest states are too close to rank with confidence."]}, "run_times": {"this_property": ["r²SCAN single point with independent-particle optics (12 atoms, 576 k-points, 106 empty bands, k·p interpolation between the k-points, spin-polarised): 47 min on 16 vCPUs (AMD EPYC)."]}}